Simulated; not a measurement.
{"formula": "LiMnOTe", "space_group": "Pmma", "property": "relaxed structure and formation energy", "method": {"name": "r²SCAN", "program": "dft", "known_error": "On magnetic metals in our tests, it missed measured formation enthalpies by 0.08 eV per atom and volumes by 2% on average. Its competing phases and elements may have used any of our builds. Put on one zero, their energies agreed within 0.13 meV per atom in nine of ten, but about one magnetic run in fifty ended in another state."}, "notes": ["A learned potential took the relaxation's first steps, and DFT finished it. No distortion of lower symmetry was looked for, except any that an order of spins or orbitals brings, so the crystal may be unstable against one.", "The values with spin–orbit coupling rest on a further run, with no atom moved and the spins started along c. All the others leave it out.", "The hull is built from a list of measured and predicted phases of these elements, in the same method. Most of those were relaxed by a learned potential and then loosely by DFT, which in a few left the potential's cell as it was.", "In our tests the cohesive energies of 22 transition metals missed by 0.4 eV per atom on average, and a compound carries its elements' errors in proportion.", "The states at the Fermi level are averaged over about 0.1 eV.", "Our list of phases has no other structure of this formula, so none was compared.", "r²SCAN can give a metal moments that are too large, or that the real one lacks, and can choose the wrong order."], "values": {"formation_energy_eV_per_atom": -1.4, "energy_above_hull_meV_per_atom": 79, "cohesive_energy_eV_per_atom": 3.88, "band_gap_eV": 0.0, "states_at_fermi_level_per_eV_per_atom": 0.21, "unenhanced_sommerfeld_coefficient_mJ_per_K2_per_mol_of_atoms": 0.49, "density_g_per_cm3": 4.83, "volume_Å3_per_atom": 17.67, "magnetic_order": "antiferromagnetic", "kind_of_order_is_decided_in_this_method": true, "net_moment_μB_per_formula_unit": 0.0, "formation_energy_with_spin_orbit_eV_per_atom": -1.398, "band_gap_with_spin_orbit_eV": 0.0, "states_at_fermi_level_with_spin_orbit_per_eV_per_atom": 0.22, "dimensions_of_bonding": 3, "is_polar": false, "nearest_neighbours_Å": {"Mn–O": 1.89, "Li–O": 1.99, "Mn–Te": 2.86}, "neighbours": {"Li": "2 O at 1.99 Å (134° apart) and 3 Te (1 at 2.94 and 2 at 2.98 Å)", "Mn": "2 O at 1.89 Å (180° apart) and 4 Te at 2.86 Å [MnO₂Te₄ octahedron, angles 79 to 101°]", "O": "2 Mn at 1.89 Å and 2 Li at 1.99 Å", "Te": "4 Mn at 2.86 Å and 3 Li (1 at 2.94 and 2 at 2.98 Å)"}, "shortest_distances_of_other_pairs_Å": {"Mn–Mn": 2.96, "Li–Mn": 3.06, "Li–Li": 3.66}, "lowest_mixture_of_other_formulas": [{"formula": "Li2MnO3", "space_group": "C2/m", "share_of_atoms": 0.5, "formation_energy_eV_per_atom": -2.255, "structure_is_from": "the Materials Project"}, {"formula": "MnTe", "space_group": "P4/nmm", "share_of_atoms": 0.333, "formation_energy_eV_per_atom": -0.607, "structure_is_from": "our own calculations"}, {"formula": "Li2Te", "space_group": "Fm-3m", "share_of_atoms": 0.125, "formation_energy_eV_per_atom": -1.196, "structure_is_from": "the Materials Project"}, {"formula": "Te", "share_of_atoms": 0.042}], "energy_above_that_mixture_meV_per_atom": 79}, "structure": {"cell": {"a": 5.92, "b": 3.657, "c": 6.53}, "sites": [["Li", "2e", 0.25, 0, 0.2988], ["Mn", "2b", 0, 0.5, 0], ["O", "2f", 0.25, 0.5, 0.1795], ["Te", "2e", 0.25, 0, 0.7497]], "relaxed_in": "r²SCAN", "before_relaxation": {"source": "a calculated one from the Open Quantum Materials Database", "space_group": "Pmma", "cell": {"a": 6.388, "b": 3.31, "c": 6.915}, "sites": [["Li", "2e", 0.25, 0, 0.2987], ["Mn", "2b", 0, 0.5, 0], ["O", "2f", 0.25, 0.5, 0.1627], ["Te", "2e", 0.25, 0, 0.7087]]}}, "notes_on_the_results": {"notes": ["Through its 2 O and 3 Te, Li shares edges with 2 Li and 4 Mn, and corners with 4 Li (Li–O/Te–Li 134 to 168°) and 8 Mn. Through its 2 O and 4 Te, Mn shares faces with 2 Mn, edges with 4 Li and 2 Mn, and corners with 8 Li and 4 Mn (Mn–Te–Mn 110°).", "The formation energy is relative to bcc Li, antiferromagnetic δ-Mn (lower in r²SCAN than its usual form), O₂ molecules and trigonal Te.", "The MnTe in the mixture lies 49 meV per atom below its usual form, which is in space group P6_3/mmc (COD 1537607).", "Its electrons could fill whole bands, but these overlap the next by at least 1.49 eV."]}, "run_times": {"relaxation_and_ground_state": ["The learned potential PET-OMat, first guess at the structure, which DFT may not use (8 atoms): 12 s on 4 vCPUs (AMD EPYC).", "r²SCAN single point, 10 runs (8 atoms, spin-polarised): from 11 s (224 k-points, light settings) to 27 s (240 k-points, light settings) on 4 vCPUs (Intel Xeon), summing to 3.0 min.", "r²SCAN single point, 16 runs (spin-polarised): from 5 s (16 atoms, 120 k-points, light settings) to 24 s (32 atoms, 56 k-points, light settings) on 16 vCPUs (Intel Xeon), summing to 3.3 min.", "r²SCAN relaxation, 5 runs (spin-polarised): from 14 s (8 atoms, 270 k-points, 7 steps) to 61 s (16 atoms, 175 k-points, 11 steps) on 16 vCPUs (Intel Xeon), summing to 2.2 min.", "r²SCAN single point with band energies (8 atoms, 600 k-points, bands at 435 k-points, spin-polarised): 55 s on 16 vCPUs (Intel Xeon).", "r²SCAN single point with density of states (8 atoms, 160 k-points, 1,280-point k-mesh for the density of states, spin-polarised): 8 s on 16 vCPUs (Intel Xeon).", "r²SCAN+SOC single point with density of states (8 atoms, 160 k-points, 1,280-point k-mesh for the density of states): 41 s on 16 vCPUs (Intel Xeon).", "Together these used 2.2 vCPU-hours."]}}